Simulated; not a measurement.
{"material": "Al0.83Sc0.17N with Lu on 4.17% of the cation sites, stress-free", "wanted": "its permittivity, stiffness and piezoelectric constants", "series": ["Wurtzites with 2 Lu on cation sites, in a cell of 48 formula units, stress-free: the host changes", "Al0.83Sc0.17N with 2 X on cation sites, in a cell of 48 formula units, stress-free: the element X changes", "Al0.83Sc0.17N with n Lu on cation sites, in a cell of 48 formula units, stress-free: the number n changes"], "method": "Plane-wave PAW DFT in our DFT code, at 0 K, in a neutral periodic cell of 48 formula units, Al38Sc8Lu2N48, with a smooth cutoff centred at 570 eV (510 in HSE06). Structures were searched with the learned potential PET-MAD, and relaxed on the forces of r²SCAN+rVV10. The cations are in one fixed quasi-random arrangement. The cell's a and c are relaxed, and it keeps its hexagonal shape. Values in r²SCAN, PBEsol, LDA and HSE06 are each relaxed again in that functional, on its own lattice. Gaps are between the last filled and the first empty level on four k-points that include Γ, after a search for lower electronic states. Optical permittivities and Born charges are by perturbation theory, on k-points that our DFT code refines. The ions' harmonic response, the stiffness and the Berry phases are by finite differences on the k-point (¼, ¼, ¼), and in HSE06 on those four points.", "definitions": "Permittivities are relative and at fixed strain, stiffnesses are at fixed field, and piezoelectric constants are the proper ones. All are those of one domain, with no part from moving walls, hopping defects or a change of phase. Axis 3 is c, from a cation to the anion that it bonds along c, and the tensors are averaged about it. d33f = e33/C33 and e31f = e31 − e33·C13/C33 are a clamped film's, kt² = e33²/(e33² + ε₀·ε33·C33), and the sound speed is the longitudinal one at open circuit. The effective polar frequency is that at which one vibration with all the Born charges' strength would give the ions' part of the permittivity. The shifts are means along axis 3, for a field or a strain along it, and linearity is tested only there. Coordinations are Hoppe's effective ones.", "known_errors": ["Mean errors of r²SCAN+rVV10 against measurements at room temperature, with marks that were set beforehand: undoped wurtzites' stiffness, 5% on 15 values (mark 10%); undoped wurtzites' piezoelectric constants, 17% on 6 values (mark 20%); undoped wurtzites' static permittivity, 8% on 5 values (mark 15%); AlScN's stiffness, 5% on 14 values (mark 10%) and 8% on 6 changes with doping (mark 50%); AlScN's piezoelectric constants e, 10% on 11 values (mark 20%) and 22% on 2 changes with doping (mark 50%); AlScN's piezoelectric constants d, 13% on 7 values (mark 30%); d33 in wurtzite alloys other than AlScN, 57% on 4 values (mark 30%), which misses; their gain in d33, 37% on 6 changes with doping (mark 50%); AlN alloys' coupling, 36% on 7 values (mark 30%) and 65% on 2 changes with doping (mark 50%), which misses; AlN alloys' sound speed, 6% on 5 values (mark 7%) and 20% on 3 changes with doping (mark 50%); AlN alloys' static permittivity, 19% on 8 values (mark 20%); wurtzites' optical permittivity, 12% on 11 values (mark 10%) and 37% on 5 changes with doping (mark 50%), which misses.", "For AlN and its alloys alone, the sizes were off by these amounts: static permittivity −35 to +15% (9 values); constants e −13 to +24% (14 values); constants d −22 to +28% (9 values); coupling −4 to +94% (7 values); stiffness −16 to +14% (19 values); optical permittivity −6 to −3% (3 values).", "Most alloys' measured values are films' or resonators', and laboratories differ by up to about half, so that error may not all be the method's. Strained films, GaN's piezoelectric constants and hosts other than AlN, GaN and ZnO weren't checked against measurements.", "Against denser k-meshes, in three alloys, the semilocal permittivities, stiffnesses and e33 moved by 0.2% at most, and the shears' e by under 2%.", "In 8 polar cells VASP, along our DFT code's patterns of shifts, differed on average by 12.6% in the ions' part of ε33, 1.2% in e33 and 0.3% in C33.", "In 12 nitride alloys, the standard deviation between two or three quasi-random arrangements was 0 to 8% in e33, 1 to 12% in d33f and 0 to 5% in ε33."], "phases": {"wurtzite": {"static_permittivity_33": {"r²SCAN+rVV10": 11.13, "r²SCAN": 11.16, "PBEsol": 11.89, "LDA": 11.65, "HSE06": 11.06}, "static_permittivity_11": {"r²SCAN+rVV10": 8.84, "r²SCAN": 8.87, "PBEsol": 9.38, "LDA": 9.18, "HSE06": 8.72}, "optical_permittivity_33": {"r²SCAN+rVV10": 4.9, "r²SCAN": 4.88, "PBEsol": 5.35, "LDA": 5.28, "HSE06": 4.71}, "optical_permittivity_11": {"r²SCAN+rVV10": 4.71, "r²SCAN": 4.7, "PBEsol": 5.12, "LDA": 5.06, "HSE06": 4.54}, "e33_C_per_m2": {"r²SCAN+rVV10": 1.98, "r²SCAN": 1.91, "PBEsol": 2.07, "LDA": 2.17, "HSE06": 1.99}, "e31_C_per_m2": {"r²SCAN+rVV10": -0.69, "r²SCAN": -0.66, "PBEsol": -0.71, "LDA": -0.74, "HSE06": -0.68}, "e15_C_per_m2": {"r²SCAN+rVV10": -0.3, "r²SCAN": -0.28, "PBEsol": -0.31, "LDA": -0.33, "HSE06": -0.3}, "d33_pm_per_V": {"r²SCAN+rVV10": 11.3, "r²SCAN": 10.7, "PBEsol": 13.6, "LDA": 14.1, "HSE06": 11.5}, "d31_pm_per_V": {"r²SCAN+rVV10": -4.4, "r²SCAN": -4.1, "PBEsol": -5.3, "LDA": -5.4, "HSE06": -4.5}, "d15_pm_per_V": {"r²SCAN+rVV10": -2.9, "r²SCAN": -2.7, "PBEsol": -3.2, "LDA": -3.3, "HSE06": -2.8}, "d33f_pm_per_V": {"r²SCAN+rVV10": 7.23, "r²SCAN": 6.94, "PBEsol": 8.33, "LDA": 8.46, "HSE06": 7.37}, "e31f_C_per_m2": {"r²SCAN+rVV10": -1.6, "r²SCAN": -1.52, "PBEsol": -1.75, "LDA": -1.87, "HSE06": -1.62}, "thickness_coupling_kt2_percent": {"r²SCAN+rVV10": 12.7, "r²SCAN": 11.8, "PBEsol": 14.1, "LDA": 15.1, "HSE06": 13.1}, "C33_GPa": {"r²SCAN+rVV10": 274, "r²SCAN": 275, "PBEsol": 249, "LDA": 257, "HSE06": 271}, "C11_GPa": {"r²SCAN+rVV10": 336, "r²SCAN": 335, "PBEsol": 316, "LDA": 330, "HSE06": 337}, "C12_GPa": {"r²SCAN+rVV10": 145, "r²SCAN": 141, "PBEsol": 141, "LDA": 150, "HSE06": 144}, "C13_GPa": {"r²SCAN+rVV10": 127, "r²SCAN": 124, "PBEsol": 125, "LDA": 133, "HSE06": 127}, "C44_GPa": {"r²SCAN+rVV10": 104, "r²SCAN": 104, "PBEsol": 96, "LDA": 100, "HSE06": 105}, "sound_speed_along_c_km_per_s": {"r²SCAN+rVV10": 9.17, "r²SCAN": 9.17, "PBEsol": 8.83, "LDA": 8.92, "HSE06": 9.14}, "gap_eV": {"r²SCAN+rVV10": 4.18, "r²SCAN": 4.2, "PBEsol": 3.68, "LDA": 3.68, "HSE06": 5.06}, "lattice_constants_A": {"r²SCAN+rVV10": [3.204, 5.024], "r²SCAN": [3.208, 5.036], "PBEsol": [3.211, 5.021], "LDA": [3.186, 4.976], "HSE06": [3.207, 5.022]}, "what_explains_them_in_r²SCAN+rVV10": {"c_over_a": 1.568, "mean_u": 0.3876, "least_and_most_buckling_of_a_column_A": [0.32, 0.64], "volume_per_cation_site_A3": 22.33, "density_g_per_cm3": 3.729, "by_element": {"Al": {"coordination": 4.0, "bond_A": 1.902, "bader_charge_e": 2.49, "born_charge_11_33_e": [2.59, 2.72], "shift_against_N_pm_per_MV_per_cm": 0.24, "shift_against_N_pm_per_percent_of_strain": 0.95}, "Lu": {"coordination": 4.0, "bond_A": 2.135, "bader_charge_e": 1.92, "born_charge_11_33_e": [2.79, 3.11], "shift_against_N_pm_per_MV_per_cm": 0.32, "shift_against_N_pm_per_percent_of_strain": 1.96}, "Sc": {"coordination": 4.0, "bond_A": 2.067, "bader_charge_e": 1.88, "born_charge_11_33_e": [3.01, 3.23], "shift_against_N_pm_per_MV_per_cm": 0.39, "shift_against_N_pm_per_percent_of_strain": 2.22}, "N": {"coordination": 3.8, "bond_A": 1.924, "bader_charge_e": -2.37, "born_charge_11_33_e": [-2.67, -2.82]}}, "largest_shear_stress_that_the_held_shape_leaves_GPa": 0.4, "effective_polar_frequency_11_33_per_cm": [631, 541], "ions'_part_of_the_permittivity_33": {"linear": 6.23, "between fields of ±1 MV/cm": 6.22}, "with_the_ions_clamped": {"e33_C_per_m2": -0.5, "C33_GPa": 402}, "ions'_part_of_e33_C_per_m2": {"linear": 2.47, "between strains of ±0.5%": 2.48}}}}, "changes": {"from": "AlN with Sc on 16.7% of the cation sites, stress-free", "the wurtzite phase's static permittivity along c": {"r²SCAN+rVV10": 0.21, "r²SCAN": 0.22, "PBEsol": 0.23, "LDA": 0.24, "HSE06": 0.2, "methods_agree_on_the_sign": "yes"}, "the wurtzite phase's e33, in C/m²": {"r²SCAN+rVV10": -0.01, "r²SCAN": -0.01, "PBEsol": -0.01, "LDA": -0.01, "HSE06": -0.02, "methods_agree_on_the_sign": "too close to tell"}, "the wurtzite phase's d33 with its plane clamped, in pm/V": {"r²SCAN+rVV10": 0.25, "r²SCAN": 0.23, "PBEsol": 0.34, "LDA": 0.36, "HSE06": 0.26, "methods_agree_on_the_sign": "yes"}, "the wurtzite phase's thickness coupling kt², in %": {"r²SCAN+rVV10": 0.1, "r²SCAN": 0.0, "PBEsol": 0.3, "LDA": 0.2, "HSE06": 0.2, "methods_agree_on_the_sign": "too close to tell"}, "the wurtzite phase's C33, in GPa": {"r²SCAN+rVV10": -11, "r²SCAN": -12, "PBEsol": -11, "LDA": -12, "HSE06": -12, "methods_agree_on_the_sign": "yes"}}, "r²SCAN+rVV10_structure_of_the_wurtzite_phase": {"cell_A": [[9.612, 0.0, 0.0], [0.0, 11.099, 0.0], [0.0, 0.0, 10.049]], "fractional_positions": {"Al": "0.0023 0.0006 0.0009; 0.1656 0.2471 0.9996; 0.0012 0.1622 0.2501; 0.1642 0.4043 0.2498; 0.9966 0.9991 0.5007; 0.1607 0.2490 0.5011; 0.0001 0.1602 0.7503; 0.1671 0.4115 0.7533; 0.0052 0.4975 0.9993; 0.1675 0.7561 0.9961; 0.1644 0.9251 0.2482; 0.0013 0.5006 0.5080; 0.1605 0.7561 0.5082; 0.0016 0.6709 0.7529; 0.1641 0.9222 0.7539; 0.3306 0.0015 0.0028; 0.5000 0.2506 0.0033; 0.3329 0.1714 0.2485; 0.5021 0.4076 0.2506; 0.5042 0.2460 0.4980; 0.3317 0.1630 0.7517; 0.3308 0.4939 0.0095; 0.4972 0.7528 0.9975; 0.5025 0.9245 0.2514; 0.5068 0.7552 0.5053; 0.4974 0.9199 0.7505; 0.8339 0.2478 0.0027; 0.6661 0.1629 0.2535; 0.6712 0.9983 0.5031; 0.8341 0.2423 0.5008; 0.6666 0.1598 0.7471; 0.6629 0.5007 0.0037; 0.8362 0.7533 0.9938; 0.8332 0.9245 0.2528; 0.6680 0.5034 0.5025; 0.8335 0.7509 0.5096; 0.6678 0.6751 0.7529; 0.8389 0.9166 0.7482", "Lu": "0.0019 0.6716 0.2464; 0.8341 0.4140 0.7444", "Sc": "0.3318 0.0020 0.4917; 0.4974 0.4095 0.7485; 0.3347 0.6723 0.2415; 0.3306 0.4954 0.4850; 0.3326 0.6667 0.7450; 0.6679 0.0000 0.9932; 0.8337 0.4097 0.2476; 0.6647 0.6746 0.2445", "N": "0.9993 0.0021 0.1909; 0.1647 0.2433 0.1890; 0.9997 0.1627 0.4405; 0.1468 0.4078 0.4372; 0.0017 0.9994 0.6902; 0.1638 0.2462 0.6934; 0.9993 0.1661 0.9411; 0.1683 0.4121 0.9432; 0.0136 0.4889 0.1841; 0.1729 0.7713 0.1802; 0.9986 0.6663 0.4614; 0.1510 0.9131 0.4363; 0.0192 0.5092 0.6959; 0.1556 0.7622 0.6970; 0.0023 0.6656 0.9467; 0.1668 0.9217 0.9430; 0.3339 0.0063 0.1989; 0.5026 0.2447 0.1928; 0.3313 0.1832 0.4369; 0.5179 0.4084 0.4412; 0.3301 0.9997 0.6986; 0.4999 0.2307 0.6856; 0.3340 0.1673 0.9437; 0.4969 0.4165 0.9557; 0.3319 0.4829 0.2038; 0.4990 0.7699 0.1827; 0.3330 0.6829 0.4565; 0.5143 0.9144 0.4401; 0.3222 0.4898 0.6886; 0.5112 0.7606 0.6932; 0.3320 0.6615 0.9594; 0.4853 0.9135 0.9382; 0.6670 0.0030 0.1998; 0.8330 0.2323 0.1910; 0.6684 0.1625 0.4429; 0.8342 0.4147 0.4656; 0.6682 0.9954 0.6977; 0.8338 0.2272 0.6866; 0.6660 0.1804 0.9356; 0.8332 0.4170 0.9631; 0.6543 0.4965 0.1901; 0.8292 0.7707 0.1791; 0.6695 0.6687 0.4519; 0.8340 0.9153 0.4455; 0.6569 0.5176 0.6894; 0.8352 0.7515 0.6989; 0.6662 0.6687 0.9458; 0.8487 0.9138 0.9346"}}, "run_times": ["one phase's search with PET-MAD, and its r²SCAN+rVV10 relaxations in our DFT code (96 atoms): 140 s on 4 vCPUs (AMD EPYC).", "one phase's search with PET-MAD, and its r²SCAN+rVV10 relaxations in our DFT code (96 atoms): 122 s on 8 vCPUs (AMD EPYC).", "r²SCAN+rVV10 relaxations and responses to fields and strains, for 1 phase, in our DFT code (96 atoms): 490 s on 16 vCPUs (AMD EPYC).", "the phases relaxed again in r²SCAN, in our DFT code, with steps from PET-MAD (96 atoms): 55 s on 4 vCPUs (AMD EPYC).", "r²SCAN relaxations and responses to fields and strains, for 1 phase, in our DFT code (96 atoms): 323 s on 16 vCPUs (AMD EPYC).", "the phases relaxed again in PBEsol, in our DFT code, with steps from PET-MAD (96 atoms): 46 s on 4 vCPUs (AMD EPYC).", "PBEsol relaxations and responses to fields and strains, for 1 phase, in our DFT code (96 atoms): 300 s on 16 vCPUs (AMD EPYC).", "the phases relaxed again in LDA, in our DFT code, with steps from PET-MAD (96 atoms): 51 s on 4 vCPUs (AMD EPYC).", "LDA relaxations and responses to fields and strains, for 1 phase, in our DFT code (96 atoms): 190 s on 16 vCPUs (AMD EPYC).", "HSE06 relaxations and responses to fields and strains, for 1 phase, in our DFT code (96 atoms): 128 s on one H200."]}